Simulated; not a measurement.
{"formula": "PtBr2", "space_group": "R-3m", "property": "spin–orbit splittings at the band edges", "method": {"name": "r²SCAN with spin–orbit coupling", "program": "dft", "known_error": "In our tests on 11 semiconductors with no atom heavier than tellurium, r²SCAN's split-off energies were typically 5% under the measured ones (in Carrier and Wei, arXiv:cond-mat/0403409), while its gaps are usually too narrow, and its spin splittings have had only one test against measurement (Sakano et al., arXiv:1205.3005)."}, "notes": ["The bands, and so the gap, were made self-consistent with spin–orbit coupling, with no atom moved.", "The crystal has an inversion, which with time reversal keeps every level twofold, so no band's spins are split.", "The remaining notes are on the crystal's structure and ground state.", "With spin–orbit coupling a gap in r²SCAN+rVV10 is usually too narrow, so it needn't be nearer the real one than the gap without."], "caution": "Some of these results are doubtful; see the notes after them.", "structure": {"cell": {"a": 13.569, "c": 9.133}, "sites": [["Pt", "18h", 0.0858, 0.9142, 0.8408], ["Br", "18f", 0.2531, 0, 0], ["Br", "18h", 0.085, 0.915, 0.3131]], "relaxed_in": "r²SCAN+rVV10", "starting_structure": "a calculated one from the Materials Cloud three-dimensional crystals database, as copied in the data set Massive Atomic Diversity"}, "values": {"r²SCAN_gap_without_the_coupling_eV": 1.68, "r²SCAN_gap_with_the_coupling_eV": 1.45, "valence_top_at": "Γ", "conduction_bottom_at": "Γ", "valence_spin_splitting_meV": 0, "valence_spin_splitting_coefficient_α_eV_Å": 0, "conduction_spin_splitting_meV": 0, "conduction_spin_splitting_coefficient_α_eV_Å": 0}, "ground_state": {"method": "r²SCAN+rVV10", "program": "dft", "energy_above_hull_meV_per_atom": 33, "magnetic_order": "none"}, "notes_on_the_results": {"notes": ["Without the coupling, the valence edge at Γ has three levels within 114 meV. With it, the second pair of levels there lies 75 meV lower than the first, and the third 298 meV lower. The closest fit to one threefold level has a split-off energy of 246 meV. That doesn't count as a value, since without the coupling another level lies only 197 meV beyond them, and may be among those pairs.", "Without the coupling, the conduction edge isn't a threefold level that lies clear of the other bands, so it gets no split-off energy.", "The remaining notes are on the crystal's structure and ground state.", "The crystal's relaxation moved far from the starting structure.", "In our tests on crystals of molecules, so narrow a gap in r²SCAN+rVV10 was typically 25 to 40% narrower than HSE06's."]}, "run_times": {"this_property": ["r²SCAN single point, 2 runs (18 atoms): 10 s (3×3×3 k-mesh) and 19 s (100 k-points) on 4 vCPUs (AMD EPYC).", "r²SCAN single point with band energies (18 atoms, 3×3×3 k-mesh, bands at 37 k-points): 8 s on 16 vCPUs (AMD EPYC).", "r²SCAN single point with band energies (18 atoms, 3×3×3 k-mesh, bands at 3 k-points): 10 s on 4 vCPUs (AMD EPYC).", "r²SCAN+SOC single point with band energies (18 atoms, 3×3×3 k-mesh, with a search for the band edges over many further k-points): 14 s on 16 vCPUs (AMD EPYC).", "Together these used 8.5 vCPU-minutes."]}}